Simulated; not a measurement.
{"formula": "Ti2CrIr2AuAl2", "space_group": "P-4m2", "property": "magnetic moments under pressure", "method": {"name": "r²SCAN, from cells of slightly less and more volume with the shape and atoms relaxed, at 0 K", "program": "dft", "known_error": "In our tests of r²SCAN on three strongly magnetic metals, the net moment's fall with pressure was within 12% of the measured one in two of them, but three times too small in YFe₂, and in 29 crystals whose d ln m/d ln V was 1 or more, another meta-GGA found no magnetic order in half, and typically differed by a factor of two in the rest."}, "notes": ["The values leave out spin–orbit coupling.", "The remaining notes are on the crystal's structure and ground state.", "r²SCAN puts the magnetic metals Cr, Fe and Co too low in energy beside many of their compounds, so one that has been made can seem unstable, most of all where that element is among its competing phases.", "r²SCAN can give a metal moments that are too large, or that the real one lacks, and can choose the wrong order."], "caution": "The crystal's structure or ground state is in some doubt; see the notes after the results.", "values": {"log_moment_slope_with_log_volume": 4.22, "hydrostatic_bulk_modulus_GPa": 191}, "structure": {"cell": {"a": 4.326, "c": 6.212}, "sites": [["Ti", "2g", 0, 0.5, 0.2372], ["Cr", "1a", 0, 0, 0], ["Ir", "1b", 0.5, 0.5, 0], ["Ir", "1d", 0, 0, 0.5], ["Au", "1c", 0.5, 0.5, 0.5], ["Al", "2g", 0, 0.5, 0.7551]], "relaxed_in": "r²SCAN", "starting_structure": "a calculated one from the Open Quantum Materials Database"}, "ground_state": {"method": "r²SCAN", "program": "dft", "energy_above_hull_meV_per_atom": 74, "magnetic_order": "ferromagnetic", "kind_of_order_is_decided_in_this_method": false}, "notes_on_the_results": {"notes": ["With 2% less and more volume (steps of 0.02 in ln V), and the shape and atoms relaxed, in the same magnetic order, the pressure changes by +3.99 and −3.64 GPa, which is a bulk modulus of 191 GPa. Each 1% of volume changes a by 0.37% and c by 0.26%.", "The integral of the spin density's size, which is 0.34 μB per atom, changes by −8.52% when squeezed and by +8.37% when stretched, so d ln m/d ln V is 4.22. The net moment changes by −0.082 and +0.075 μB per formula unit.", "The remaining notes are on the crystal's structure and ground state.", "The magnetic order is undecided, since the lowest states are too close to rank with confidence."]}, "run_times": {"this_property": ["r²SCAN relaxation in a fixed cell, 7 runs (8 atoms, 720 k-points, spin-polarised): from 14 s (1 step) to 48 s (4 steps) on 16 vCPUs, summing to 3.0 min."]}}